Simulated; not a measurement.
{"formula": "YFe6Si6", "space_group": "P6/mmm", "property": "magnetic ground state among collinear orders", "method": {"name": "r²SCAN", "program": "dft", "known_error": "On metals of V to Ni other than oxides and halides in our tests, it told rightly whether a magnet has a net moment or is an antiferromagnet in 82 of 96, made strong magnets' net moments 14% too large on average, and gave moments to 13 of 22 that have no magnetic order. Its competing phases and elements may have used any of our builds. Put on one zero, their energies agreed within 0.13 meV per atom in nine of ten, but about one magnetic run in fifty ended in another state."}, "notes": ["The moments are spins alone, and a site's is that within a sphere whose radius is about 0.4 of its atom's shortest bond.", "A label such as Si3 counts that element's sites, in the structure's order.", "r²SCAN puts the magnetic metals Cr, Fe and Co too low in energy beside many of their compounds, so one that has been made can seem unstable, most of all where that element is among its competing phases.", "Plain r²SCAN's moments in the antiferromagnetic metals that we tested were about right where the measured ones are large, but 1 to 2 μB too high where those are about 2 μB or less. Plain r²SCAN also gives moments, small or large, to many metals that have no magnetic order."], "caution": "Some of these results are doubtful; see the notes after them.", "values": {"magnetic_order": "antiferromagnetic", "kind_of_order_is_decided_in_this_method": true, "net_moment_μB_per_formula_unit": 0.0, "site_moments_μB": {"Fe": [2.31, -2.31], "Si3": [0.05, -0.05]}, "list_of_orders": [{"order": "the ground state's order (spins opposed in none of the Fe–Fe pairs at 2.48 Å, all at 3.95 Å and all at 3.98 Å)", "energy_meV_per_magnetic_atom": -35}, {"order": "spins opposed in none of the Fe–Fe pairs at 2.48 Å, none at 3.95 Å and all at 3.98 Å", "energy_meV_per_magnetic_atom": -7.1}, {"order": "spins opposed in none of the Fe–Fe pairs at 2.48 Å, all at 3.95 Å and none at 3.98 Å", "energy_meV_per_magnetic_atom": 0.0}, {"order": "parallel spins", "energy_meV_per_magnetic_atom": 0}]}, "structure": {"cell": {"a": 4.964, "c": 7.907}, "sites": [["Y", "1a", 0, 0, 0], ["Fe", "6i", 0.5, 0, 0.2517], ["Si", "2c", "1/3", "2/3", 0], ["Si", "2d", "1/3", "2/3", 0.5], ["Si", "2e", 0, 0, 0.3516]], "relaxed_in": "r²SCAN", "starting_structure": "a guess, made by putting other elements into a known structure and scaling its cell"}, "ground_state": {"method": "r²SCAN", "program": "dft", "energy_above_hull_meV_per_atom": 41}, "notes_on_the_results": {"notes": ["By their coarse meshes of k-points, the list's energies can be several meV off.", "Another structure of this formula, one built by analogy with a form of YFe₆Ge₆, in space group Cmcm, lies 8 meV per atom below the crystal.", "Spins are parallel out to 2.48 Å, and opposed in all of the Fe–Fe pairs at 3.93 Å and in all at 3.98 Å. The spins form alternating (001) layers, 4.0 Å apart.", "This is the lowest state found from 19 collinear starts. The list's distances and energies, per Fe, are from rougher runs with fewer k-points, on the structure relaxed from parallel spins. With the two compared states relaxed and with the full k-points, this state lies 35 meV per Fe below parallel spins. The list leaves out further states, from +102 up."]}}